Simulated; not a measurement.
{"formula": "Ba2Cu2Se2S", "space_group": "C2/m", "property": "refractive index and optical absorption", "method": {"name": "r²SCAN+rVV10 by independent particles, moved to HSE06's gap, without excitons, local fields, phonons or spin–orbit coupling", "program": "dft", "known_error": "In our tests on 54 crystals with direct gaps over 1.2 eV, it missed the refractive index measured below the gap by 3% on average, while Abbe numbers were about a quarter too high, and absorption near the edge was often only half the measured."}, "notes": ["The onsets share the error of HSE06's gap. In our tests on 80 compounds of Cu or Ag, HSE06 missed the measured gap by 0.35 eV on average, and was usually too narrow.", "The remaining notes are on the crystal's structure and ground state.", "r²SCAN+rVV10 puts Cu's and Ag's filled d levels too high, so such a compound's gap is typically 0.6 to 1.1 eV too narrow, and can close."], "caution": "Some of these results are doubtful; see the notes after them.", "values": {"refractive_index_at_long_wavelengths": 2.6, "electronic_permittivity": 6.77, "refractive_index_at_589_nm": 2.95, "refractive_index_at_589_nm_by_polarisation": {"nearly perpendicular to the bc plane": 2.79, "along b": 2.92, "at 3° from c": 3.13}, "birefringence_at_long_wavelengths": 0.121, "birefringence_at_589_nm": 0.34, "abbe_number": null, "onset_of_direct_absorption_at_1_per_μm_eV": 2.15, "onset_above_band_gap_eV": 0.18, "onset_of_direct_absorption_at_10_per_μm_eV": 2.8, "direct_absorption_at_589_nm_per_μm": 0.33, "efficiency_of_an_ideal_solar_cell_0.5_μm_thick_by_direct_absorption_percent": 18.0}, "structure": {"cell": {"a": 12.221, "b": 4.159, "c": 7.723, "beta": 121.17}, "sites": [["Ba", "4i", 0.4468, 0, 0.6869], ["Cu", "4i", 0.2122, 0, 0.0725], ["Se", "4i", 0.1839, 0, 0.7218], ["S", "2a", 0, 0, 0]], "relaxed_in": "r²SCAN+rVV10", "starting_structure": "a calculated one from the Alexandria database"}, "ground_state": {"method": "r²SCAN+rVV10", "program": "dft", "energy_above_hull_meV_per_atom": 59, "magnetic_order": "none"}, "notes_on_the_results": {"notes": ["Every transition is moved up by 0.75 eV, which makes the least direct gap 2.00 eV, as in HSE06. The band gap in HSE06 is 1.97 eV, and without phonons nothing is absorbed between the two.", "The transition across r²SCAN+rVV10's least direct gap, at Γ, is weak: its Kane energy 2|p|²/m is 0.05 eV, as a mean over polarisations. The first transition at that point whose mean Kane energy is 1 eV or more lies 0.65 eV higher.", "Some polarisation reaches 1 per μm at 2.11 eV, and at 2.24 eV all of them do, a spread of 0.13 eV. The first polarisation lies at 21° from c and the last nearly perpendicular to the bc plane, 77° apart.", "Up to 9 eV, the mean ε₂, smoothed by 0.1 eV, has peaks of 7.2 at 4.4 eV and 8.2 at 6.8 eV.", "Light of 589 nm lies above the direct gap, so the index there is the real part of a complex one, which we haven't tested and which can change fast with the wavelength. The mean index rises by 0.1554 from 656 to 486 nm, for an Abbe number of 12.6, which doesn't count, since the crystal absorbs at or near those wavelengths.", "Sunlight (AM1.5G) offers 15.2 mA/cm² above the band gap of 1.97 eV, of which a film 500 nm thick on a mirror, with no reflection at its front, absorbs 11.7. With only the radiative loss of a perfect absorber with that gap, a film's efficiency would be 18.0%."]}, "run_times": {"this_property": ["HSE06 single point with band energies (7 atoms, 108 k-points, bands at 3 k-points): 24 s on 16 vCPUs (AMD EPYC).", "r²SCAN+rVV10 single point with independent-particle optics (7 atoms, 108 k-points, 90 bands, k·p interpolation between the k-points): 56 s on 4 vCPUs (AMD EPYC).", "r²SCAN+rVV10 single point with independent-particle optics (7 atoms, 108 k-points, 1 k-point for the optics, 21 empty bands): 22 s on 4 vCPUs (AMD EPYC).", "Together these used 12 vCPU-minutes."]}}